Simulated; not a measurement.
{"formula": "Y8CTe4S3", "space_group": "R-3m", "property": "Bader charges", "method": {"name": "r²SCAN, with Bader's analysis of the density", "program": "our DFT code", "known_error": "In our tests on over 100 crystals, our DFT code's and VASP's mean charges of an element differed by 0.01 e in the median, and by about 0.3 e at most, in perchlorates, where our DFT code's match a calculation with all the electrons."}, "notes": ["Sites are numbered by element in the order of the structure's list, and are given only where an element's atoms differ by 0.05 e or more.", "A Bader charge is not an oxidation state: in a salt it's usually smaller, and in an alloy it also counts how the atoms share the space.", "Our own script averages the atoms' charges, and gives any maximum of the density on a bond between two like atoms of a non-metal or metalloid to those atoms.", "Electrons between the atoms, as in an electride, count as an atom's unless the density has a maximum there.", "The values leave out spin–orbit coupling."], "structure": {"cell": {"a": 8.063, "c": 20.868}, "sites": [["Y", "6c", 0, 0, 0.2646], ["Y", "18h", 0.1533, 0.8467, 0.0657], ["C", "3a", 0, 0, 0], ["Te", "3b", 0, 0, 0.5], ["Te", "9d", 0.5, 0, 0.5], ["S", "9e", 0.5, 0, 0]], "relaxed_in": "r²SCAN", "starting_structure": "a calculated one from the Alexandria database"}, "values": {"mean_charges_e": {"Y": 1.69, "C": -2.54, "Te": -1.42, "S": -1.76}, "charges_of_unlike_sites_e": {"Te1": -1.37, "Te2": -1.44}, "mean_basin_volumes_Å3": {"Y": 16.2, "C": 23.1, "Te": 38.8, "S": 28.0}}, "ground_state": {"method": "r²SCAN", "program": "our DFT code", "energy_above_hull_meV_per_atom": 20, "magnetic_order": "none"}, "run_times": {"this_property": ["Our DFT code, r²SCAN single point with Bader charges (16 atoms, 700 k-points): 35 s on 16 vCPUs (Intel Xeon)."]}}